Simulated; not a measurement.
{"formula": "Gd2O3", "space_group": "Ia-3", "property": "shifts of the vibrations at Γ with pressure", "method": {"name": "harmonic modes at Γ, from force constants by displacements in r²SCAN, in cells with 2% less and more volume, with the shape and atoms relaxed, in the same magnetic order", "program": "The DFT code, with our own scripts for the modes and their slopes", "known_error": "We haven't tested a magnet's slopes against measurement, but in 14 insulators without moments, half of 62 measured slopes, all under 10 cm⁻¹ per GPa, were met within 0.4."}, "notes": ["A Grüneisen parameter is −d ln ν/d ln V, and a slope is that times the frequency over the bulk modulus, both at zero pressure and 0 K.", "In our tests, two codes' Grüneisen parameters differed by up to 0.15 for lines above 170 cm⁻¹, and mostly by up to 0.4 for those from 90 to 150, and none under 90 was compared. For a line near 90 cm⁻¹ that pressure softens fast, they were −5.9 and −4.4.", "Polar modes are taken at their transverse frequencies.", "The magnetic order lowers the symmetry, and so splits some lines. Their means are given.", "The remaining notes are on the crystal's structure and ground state.", "The gap in r²SCAN is typically 20 to 30% too narrow, by our tests.", "r²SCAN can choose the wrong magnetic order, or give one to a crystal that really has none."], "caution": "The crystal's structure or ground state is in some doubt; see the notes after the results.", "structure": {"cell": {"a": 10.801}, "sites": [["Gd", "8a", 0, 0, 0], ["Gd", "24d", 0.2814, 0, 0.25], ["O", "48e", 0.0993, 0.1408, 0.6293]], "relaxed_in": "r²SCAN", "starting_structure": "a measured one from the Crystallography Open Database"}, "values": {"highest_mode_slope_cm-1_per_GPa": 5.4, "highest_mode_gruneisen_parameter": 1.34, "least_gruneisen_parameter_of_modes_from_50_cm-1": -1.0, "modes": [{"frequency_cm-1": 80, "symmetry": "Au", "allowed_in": "neither Raman nor infrared", "gruneisen_parameter": -1.0, "slope_cm-1_per_GPa": -0.6, "kinetic_energy_and_motion": "Gd 96%"}, {"frequency_cm-1": 95, "symmetry": "Tg", "allowed_in": "Raman", "gruneisen_parameter": 0.1, "slope_cm-1_per_GPa": 0.0, "kinetic_energy_and_motion": "Gd 95%"}, {"frequency_cm-1": 116, "symmetry": "Ag", "allowed_in": "Raman", "gruneisen_parameter": 1.3, "slope_cm-1_per_GPa": 1.1, "kinetic_energy_and_motion": "Gd 95%"}, {"frequency_cm-1": 339, "symmetry": "Ag", "allowed_in": "Raman", "gruneisen_parameter": 1.37, "slope_cm-1_per_GPa": 3.3, "kinetic_energy_and_motion": "O 97%; stretches Gd–O"}, {"frequency_cm-1": 390, "symmetry": "Ag", "allowed_in": "Raman", "gruneisen_parameter": 1.8, "slope_cm-1_per_GPa": 5.0, "kinetic_energy_and_motion": "O 98%; stretches Gd–O"}, {"frequency_cm-1": 434, "symmetry": "Tg", "allowed_in": "Raman", "gruneisen_parameter": 1.72, "slope_cm-1_per_GPa": 5.3, "kinetic_energy_and_motion": "O 99%; stretches Gd–O"}, {"frequency_cm-1": 508, "symmetry": "Tg", "allowed_in": "Raman", "gruneisen_parameter": 1.14, "slope_cm-1_per_GPa": 4.1, "kinetic_energy_and_motion": "O 97%; stretches Gd–O"}, {"frequency_cm-1": 544, "symmetry": "Ag", "allowed_in": "Raman", "gruneisen_parameter": 1.14, "slope_cm-1_per_GPa": 4.4, "kinetic_energy_and_motion": "O 100%; stretches Gd–O"}, {"frequency_cm-1": 551, "symmetry": "Eg", "allowed_in": "Raman", "gruneisen_parameter": 1.23, "slope_cm-1_per_GPa": 4.8, "kinetic_energy_and_motion": "O 100%; stretches Gd–O"}, {"frequency_cm-1": 566, "symmetry": "Tg", "allowed_in": "Raman", "gruneisen_parameter": 1.34, "slope_cm-1_per_GPa": 5.4, "kinetic_energy_and_motion": "O 98%; stretches Gd–O"}], "other_modes_as_cm-1_and_gruneisen_parameter": [[86, -0.5], [94, 0.7], [98, 0.6], [112, 0.9], [123, 1.4], [129, 1.2], [134, 1.4], [143, 1.3], [145, 1.0], [169, 1.2], [174, 1.5], [178, 1.62], [178, 1.54], [179, 1.32], [218, 1.08], [259, 1.69], [281, 2.09], [286, 2.29], [292, 1.27], [297, 1.21], [301, 1.89], [308, 1.55], [323, 1.09], [324, 1.43]], "bulk_modulus_GPa": 142}, "measured": ["The measured highest Raman-active phonon that isn't an LO mode is 569 cm⁻¹, at room temperature, by Raman scattering, on a powder (Abrashev et al., Journal of Applied Physics, 2014).", "A measured frequency includes anharmonicity, which a harmonic one leaves out, and a mode that the measurement doesn't see can lie higher.", "Measured: bulk modulus 134 GPa (cubic C-type, pressure derivative fixed at 4).", "Measured: bulk modulus 118 GPa (C-type cubic, Birch-Murnaghan fit with B0' = 13.9, high-pressure XRD).", "Measured: bulk modulus 188 GPa (cubic C-type, pressure derivative fixed at 4)."], "ground_state": {"method": "r²SCAN", "program": "dft", "energy_above_hull_meV_per_atom": 0, "magnetic_order": "ferrimagnetic", "kind_of_order_is_decided_in_this_method": false}, "notes_on_the_results": {"notes": ["14 more frequencies, from 325 to 560 cm⁻¹, aren't listed.", "A separate calculation of its harmonic spectrum, by frozen waves, found no imaginary mode at its own wavevectors.", "The remaining notes are on the crystal's structure and ground state.", "The magnetic order is undecided, since the lowest states are too close to rank with confidence. Its opposed Gd moments are equal, as in an antiferromagnet, and it counts as ferrimagnetic only because no symmetry relates their sites."]}, "run_times": {"this_property": ["r²SCAN relaxation in a fixed cell, 6 runs (40 atoms, 4×4×4 k-mesh, spin-polarised): from 3.5 min to 8.2 min (both of those: 4 steps) on 16 vCPUs, summing to 37 min.", "r²SCAN finite-difference Γ-point phonons with their ground state, 3 runs (40 atoms, 3×3×3 k-mesh, spin-polarised): 27 to 50 min each on 16 vCPUs, summing to 1.9 h.", "Together these used 40 vCPU-hours."]}}